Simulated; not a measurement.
{"material": "amorphous SiO₂/largely crystalline HfO₂ with an oxide layer of 75% W and 25% Na", "family": "dipole layers between amorphous silica and largely crystalline hafnia", "design": {"dopant": "W", "codopant": "Na", "share": 25}, "added_cations_1e14_per_cm2": {"Na": 1.81, "W": 5.44}, "method": "Learned potentials made this structure. NEP89 quenched the two films, and PET-MAD relaxed them, and then, with every mass set to 25 u, melted the middle of the stack at 5000 K, held it at 3200 K for 4.5 ps, cooled it to 1400 K in 9 ps and then to 100 K, and relaxed it. r²SCAN at 500 eV (PAW, Γ point, dipole correction) then relaxed it for up to 12 steps, towards 0.12 eV/Å. Atoms tagged 0 stayed where the potentials put them, and those tagged 2 moved as one body. The undoped stacks' and crystalline oxides' values were calculated beforehand in the DFT code, with the same PAW files. A threshold shift is the vacuum step of a blank, which is the same stack with a layer of HfO₂, less this stack's.", "check_against_measurements": "This method missed its check: for six elements, differences between mean shifts were 0.32 V off, where 0.25 was allowed and predicting no change gives 0.44. That supports a large change's direction, and not its size. The other quantities are unchecked. No measured shift was compared for Na. No measured shift was compared for W.", "limits": "There is no silicon channel, gate metal or fixed charge, and the layer was put at the interface by hand. The potentials have no explicit long-range electrostatics. PET-MAD's energies favour large dipoles more than r²SCAN's do, so it probably exaggerates differences between layers. The slab's free faces can set its gap. The melt's height is fixed by an assumed volume for each oxide, which the added thickness mostly repeats.", "note": "This is one small glass. Its step scatters from glass to glass by 0.6 to 1.2 V, depending on the layer, so only the mean of many is a prediction. A state's shares are as the DFT code divides it among the atoms, and another division would give other shares.", "zero_of_the_shifts": "The blank only adds HfO₂ to HfO₂, which should shift nothing, yet its vacuum step lies 0.26 ± 0.05 V from that of the stack with no layer, for an unknown cause. So the zero of these shifts is unsure by about that much, and those from the blank were mostly more negative than the measured ones.", "threshold_shift_of_all_cells_V": {"mean": -0.614, "standard_error": 0.08, "cells": 126, "mean_from_the_stack_with_no_layer": -0.355}, "r2SCAN": {"vacuum_step_hafnia_less_silica_eV": -1.454, "slab_gap_eV": 2.125, "highest_filled_state_shares": {"O": 0.93, "Si": 0.06, "Hf": 0.0, "W": 0.0, "Na": 0.01}, "lowest_empty_state_shares": {"O": 0.37, "Si": 0.0, "Hf": 0.06, "W": 0.57, "Na": 0.0}, "threshold_shift_V": 0.447, "largest_force_left_eV_per_angstrom": 0.25, "dopants": {"Na": {"effective_coordination_number": 4.09, "oxygen_bond_angstrom": 2.369, "share_of_its_oxygens_on_Si": 0.56, "share_of_its_oxygens_on_Hf": 0.11}, "W": {"effective_coordination_number": 4.22, "oxygen_bond_angstrom": 1.813, "share_of_its_oxygens_on_Si": 0.04, "share_of_its_oxygens_on_Hf": 0.62}}, "Si_O_Si_bridges": 46, "oxygens_on_one_Si": 4, "O_O_bonds": 0}, "structure_from_the_learned_potentials": {"cell_angstrom": [10.5, 10.5, 30.0], "elements": "O Si O Si O O O O O O Si O Si O O O O Si O Si O O O Si O O Si O O O O Si Si Si O O Si O Si O O O O O O O Si Si Si O Si O Si Si O Si O O O O Si O Si Si O O O O O O Si O O Hf O O Hf Hf Hf Hf O Hf O O Hf O Hf Hf Hf Hf O Hf O O O Hf O O Hf Hf O O O O O O O O O O O Hf Hf O O O O O Hf O Hf Hf O Hf Hf O O O Hf O O O O O O O Hf O O O O O O O O O O O O O O W Na O O W W W O O O O O W O O O W Na O O", "tags": "011100111010010010100100011001100000111000110001110100000111101111111011211212222112122221111221122112222122121211212221211211122221121111121211111111111111111111111111111", "positions_angstrom": [[3.092, 1.121, 7.547], [10.007, 8.86, 11.228], [5.338, 5.968, 9.768], [7.011, 9.034, 11.138], [2.183, 6.984, 5.756], [3.866, 6.94, 7.797], [1.235, 1.944, 9.71], [10.012, 8.266, 9.728], [4.994, 2.013, 12.092], [9.058, 6.115, 8.465], [3.202, 10.11, 10.646], [5.565, 9.463, 7.389], [1.804, 0.98, 8.513], [0.216, 5.843, 10.407], [3.583, 2.873, 5.733], [0.832, 9.074, 6.394], [9.184, 1.513, 10.068], [8.568, 6.41, 6.955], [2.198, 10.139, 9.345], [7.041, 9.083, 7.95], [3.903, 4.361, 8.03], [8.484, 8.8, 11.816], [1.005, 6.893, 8.068], [4.42, 4.039, 6.516], [9.868, 6.897, 6.065], [6.021, 7.867, 11.624], [5.708, 1.133, 10.923], [9.535, 0.22, 5.386], [8.294, 2.97, 8.016], [2.706, 0.832, 11.696], [3.269, 8.728, 11.35], [8.001, 0.454, 5.919], [0.483, 0.132, 6.121], [3.167, 1.306, 5.942], [6.786, 10.088, 5.181], [8.024, 4.979, 6.332], [2.968, 5.161, 11.575], [6.88, 5.498, 11.917], [8.194, 4.596, 12.011], [7.524, 7.674, 7.197], [7.779, 2.079, 5.74], [0.487, 0.898, 7.568], [7.122, 8.951, 9.534], [5.409, 6.643, 19.271], [7.997, 10.326, 7.448], [5.934, 3.531, 6.723], [3.774, 6.914, 6.152], [8.116, 2.627, 9.611], [3.379, 2.173, 12.32], [0.267, 7.793, 12.233], [7.532, 3.424, 6.664], [4.302, 5.873, 12.188], [3.947, 5.738, 8.903], [5.308, 9.598, 5.792], [4.627, 8.132, 5.44], [0.841, 7.464, 6.544], [4.285, 0.281, 5.374], [4.614, 0.303, 10.079], [6.638, 0.012, 11.654], [0.149, 10.319, 11.289], [0.13, 1.408, 10.805], [4.343, 5.45, 5.688], [10.344, 6.776, 9.169], [5.621, 6.324, 11.34], [8.422, 3.916, 10.569], [1.717, 5.664, 12.506], [3.042, 3.566, 11.549], [2.806, 5.661, 10.036], [6.621, 2.072, 9.952], [1.712, 0.873, 5.31], [0.273, 6.163, 11.982], [10.457, 3.429, 14.841], [3.729, 3.074, 22.812], [6.508, 8.387, 19.525], [5.14, 1.246, 21.038], [8.93, 8.321, 24.767], [1.329, 8.408, 19.421], [10.227, 3.07, 24.395], [2.315, 8.322, 23.294], [4.979, 3.07, 24.396], [6.45, 10.07, 23.004], [0.802, 1.816, 14.035], [1.38, 8.962, 17.19], [8.979, 6.569, 22.809], [9.209, 10.104, 20.667], [8.93, 1.323, 24.766], [10.226, 6.569, 24.394], [10.228, 10.069, 24.396], [7.564, 1.32, 23.291], [1.488, 4.942, 19.286], [2.563, 8.267, 21.146], [6.405, 1.305, 19.392], [7.826, 1.378, 21.085], [8.979, 10.069, 22.809], [3.681, 8.323, 24.77], [3.932, 2.964, 20.615], [10.351, 8.186, 20.793], [3.68, 4.827, 24.771], [2.314, 4.823, 23.295], [3.956, 6.591, 20.711], [0.086, 10.096, 19.175], [0.871, 4.82, 24.817], [3.68, 1.323, 24.769], [8.93, 4.822, 24.767], [1.202, 6.572, 23.006], [6.452, 9.545, 15.01], [8.98, 3.07, 22.808], [6.123, 8.319, 24.815], [2.586, 6.652, 19.158], [6.452, 3.07, 23.006], [2.258, 3.105, 19.387], [4.978, 10.069, 24.396], [1.326, 1.242, 19.479], [7.845, 8.22, 21.128], [6.122, 1.32, 24.817], [2.564, 10.027, 19.332], [1.201, 3.07, 23.007], [1.201, 10.072, 23.007], [7.565, 4.82, 23.291], [10.345, 1.446, 20.888], [2.314, 1.321, 23.295], [9.14, 6.526, 20.712], [7.786, 10.049, 19.309], [7.564, 8.321, 23.292], [3.983, 10.06, 20.75], [2.643, 4.911, 21.104], [5.251, 10.018, 19.1], [3.729, 10.071, 22.811], [4.978, 6.569, 24.395], [6.45, 6.57, 23.004], [3.73, 6.573, 22.811], [7.892, 4.856, 21.199], [0.902, 6.6, 15.578], [0.872, 8.32, 24.819], [10.098, 2.584, 18.558], [2.576, 1.287, 21.141], [9.057, 3.056, 20.646], [5.174, 4.679, 20.586], [10.334, 4.809, 20.406], [0.872, 1.319, 24.819], [7.513, 3.253, 19.298], [6.122, 4.819, 24.817], [5.107, 8.352, 21.024], [2.717, 2.309, 13.794], [9.021, 7.81, 16.165], [8.374, 2.667, 16.309], [7.842, 6.385, 19.129], [1.08, 4.324, 17.315], [2.381, 1.219, 17.505], [6.499, 0.795, 17.23], [6.395, 8.37, 17.409], [10.097, 6.56, 16.699], [8.531, 9.074, 14.275], [3.906, 9.784, 16.238], [6.113, 4.747, 17.61], [10.252, 3.174, 16.758], [2.153, 10.343, 16.421], [6.531, 4.971, 19.224], [7.938, 3.497, 13.192], [9.447, 5.473, 12.582], [0.234, 2.233, 12.178], [6.425, 1.663, 14.588], [0.111, 6.774, 18.527], [5.789, 9.81, 16.574], [0.408, 1.512, 16.228], [9.23, 4.959, 16.632], [4.964, 2.603, 18.971], [8.004, 2.264, 14.56], [2.472, 8.111, 13.238], [1.606, 10.404, 14.692], [9.126, 0.938, 14.126]]}, "structure_after_r2SCAN": {"cell_angstrom": [10.5, 10.5, 30.0], "elements": "O Si O Si O O O O O O Si O Si O O O O Si O Si O O O Si O O Si O O O O Si Si Si O O Si O Si O O O O O O O Si Si Si O Si O Si Si O Si O O O O Si O Si Si O O O O O O Si O O Hf O O Hf Hf Hf Hf O Hf O O Hf O Hf Hf Hf Hf O Hf O O O Hf O O Hf Hf O O O O O O O O O O O Hf Hf O O O O O Hf O Hf Hf O Hf Hf O O O Hf O O O O O O O Hf O O O O O O O O O O O O O O W Na O O W W W O O O O O W O O O W Na O O", "tags": "011100111010010010100100011001100000111000110001110100000111101111111011211212222112122221111221122112222122121211212221211211122221121111121211111111111111111111111111111", "positions_angstrom": [[3.092, 1.121, 7.547], [10.04, 8.871, 11.187], [5.323, 5.975, 9.783], [7.04, 9.035, 11.14], [2.183, 6.984, 5.756], [3.866, 6.94, 7.797], [1.254, 1.96, 9.705], [10.042, 8.284, 9.693], [5.057, 2.016, 12.059], [9.058, 6.115, 8.465], [3.205, 10.105, 10.656], [5.565, 9.463, 7.389], [1.804, 0.98, 8.513], [0.192, 5.849, 10.399], [3.583, 2.873, 5.733], [0.832, 9.074, 6.394], [9.21, 1.567, 10.104], [8.568, 6.41, 6.955], [2.198, 10.143, 9.354], [7.041, 9.083, 7.95], [3.903, 4.361, 8.03], [8.523, 8.801, 11.775], [1.005, 6.893, 8.068], [4.42, 4.039, 6.516], [9.868, 6.897, 6.065], [6.032, 7.881, 11.628], [5.738, 1.111, 10.89], [9.535, 0.22, 5.386], [8.294, 2.97, 8.016], [2.739, 0.861, 11.674], [3.24, 8.737, 11.389], [8.001, 0.454, 5.919], [0.483, 0.132, 6.121], [3.167, 1.306, 5.942], [6.786, 10.088, 5.181], [8.024, 4.979, 6.332], [2.953, 5.158, 11.55], [6.817, 5.486, 11.946], [8.15, 4.613, 11.983], [7.524, 7.674, 7.197], [7.779, 2.079, 5.74], [0.487, 0.898, 7.568], [7.127, 8.943, 9.532], [5.808, 6.642, 18.984], [7.997, 10.326, 7.448], [5.934, 3.531, 6.723], [3.774, 6.914, 6.152], [8.12, 2.638, 9.604], [3.454, 2.177, 12.292], [0.267, 7.794, 12.219], [7.532, 3.424, 6.664], [4.249, 5.935, 12.185], [3.947, 5.738, 8.903], [5.308, 9.598, 5.792], [4.627, 8.132, 5.44], [0.841, 7.464, 6.544], [4.285, 0.281, 5.374], [4.631, 0.267, 10.083], [6.679, 0.019, 11.641], [0.162, 10.337, 11.294], [0.164, 1.432, 10.819], [4.343, 5.45, 5.688], [10.342, 6.781, 9.157], [5.594, 6.352, 11.35], [8.369, 3.962, 10.532], [1.684, 5.625, 12.468], [3.096, 3.574, 11.542], [2.788, 5.658, 10.017], [6.638, 2.04, 9.906], [1.712, 0.873, 5.31], [0.243, 6.161, 11.971], [10.856, 3.735, 14.661], [4.176, 3.057, 22.519], [6.928, 8.378, 19.237], [5.578, 1.244, 20.786], [9.377, 8.303, 24.473], [1.761, 8.385, 19.197], [10.674, 3.052, 24.102], [2.762, 8.305, 23.001], [5.426, 3.053, 24.103], [6.897, 10.053, 22.711], [0.931, 1.93, 14.05], [1.923, 8.674, 16.975], [9.426, 6.552, 22.516], [9.646, 10.114, 20.375], [9.376, 1.305, 24.473], [10.674, 6.552, 24.101], [10.675, 10.052, 24.102], [8.011, 1.303, 22.998], [1.83, 4.912, 19.05], [3.012, 8.269, 20.863], [6.819, 1.278, 19.124], [8.272, 1.368, 20.792], [9.426, 10.052, 22.516], [4.128, 8.306, 24.477], [4.329, 2.936, 20.291], [10.786, 8.232, 20.581], [4.127, 4.809, 24.477], [2.761, 4.806, 23.002], [4.374, 6.556, 20.418], [0.527, 10.068, 18.871], [1.318, 4.803, 24.524], [4.127, 1.306, 24.476], [9.377, 4.804, 24.474], [1.649, 6.555, 22.712], [7.115, 9.479, 14.693], [9.427, 3.053, 22.515], [6.57, 8.302, 24.521], [2.974, 6.598, 18.924], [6.899, 3.052, 22.713], [2.638, 3.079, 19.023], [5.425, 10.052, 24.102], [1.759, 1.219, 19.171], [8.263, 8.205, 20.84], [6.57, 1.302, 24.524], [3.019, 10.016, 18.999], [1.648, 3.053, 22.714], [1.648, 10.055, 22.713], [8.012, 4.803, 22.998], [10.764, 1.468, 20.507], [2.761, 1.304, 23.002], [9.586, 6.562, 20.417], [8.22, 10.021, 19.04], [8.011, 8.303, 22.998], [4.429, 10.05, 20.456], [3.087, 4.845, 20.816], [5.69, 10.005, 18.834], [4.176, 10.054, 22.518], [5.425, 6.552, 24.102], [6.897, 6.552, 22.711], [4.177, 6.556, 22.517], [8.295, 4.883, 20.88], [1.227, 6.799, 15.164], [1.319, 8.303, 24.525], [10.354, 3.034, 18.375], [2.995, 1.26, 20.824], [9.453, 3.099, 20.334], [5.58, 4.642, 20.248], [10.788, 4.862, 20.315], [1.319, 1.302, 24.526], [7.811, 3.242, 19.063], [6.57, 4.802, 24.524], [5.535, 8.333, 20.739], [2.86, 2.29, 13.795], [9.574, 8.139, 16.166], [8.521, 3.025, 16.076], [8.259, 6.407, 18.83], [1.384, 4.609, 17.02], [2.515, 1.056, 17.089], [7.11, 0.701, 16.983], [6.777, 8.361, 17.101], [10.596, 6.783, 16.48], [9.243, 9.148, 14.146], [4.446, 9.782, 15.835], [6.516, 4.738, 17.336], [10.458, 3.524, 16.507], [2.657, 10.086, 16.181], [6.962, 4.999, 18.94], [7.919, 3.453, 13.116], [9.402, 5.485, 12.559], [0.312, 2.256, 12.19], [6.429, 1.587, 14.646], [0.488, 6.79, 18.392], [6.347, 9.809, 16.189], [0.425, 1.819, 16.137], [9.509, 5.331, 16.327], [5.282, 2.454, 18.647], [7.992, 2.272, 14.513], [2.587, 7.779, 13.217], [1.736, 10.355, 14.688], [9.245, 1.055, 14.139]]}, "run_times": ["melt and quench of 2 cells with the learned potential PET-MAD, 64 runs (171 atoms): 2,325 to 6,696 s each on 4 vCPUs (AMD EPYC, Intel Xeon).", "r²SCAN relaxation, 127 runs (171 atoms): 141 to 1,203 s each on 16 vCPUs (AMD EPYC, Intel Xeon).", "HSE06 single point, 4 runs (171 atoms): 728 to 1,085 s each on 16 vCPUs (AMD EPYC, Intel Xeon)."]}